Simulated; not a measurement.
{"material": "amorphous Zr₁O₁.₂₂N₀.₅₂ on SiGe", "family": "amorphous insulators on silicon, germanium and other cubic channels", "design": {"channel": "SiGe", "host": "Zr", "guest": null, "share": 0.3, "nitrogen": 0.3}, "what": "one periodic stack of partly crystallised Zr₁O₁.₂₂N₀.₅₂ and SiGe(001), with two interfaces", "formula": "Zr45Ge44N28O64Si44", "method": "A stack is periodic, with two abrupt interfaces on SiGe(001), and has no native oxide, interlayer, hydrogen or fixed charge. The insulator has just enough extra anions to take the electrons of the faces' cut bonds. The channel is an unstrained, ordered cell of eight atoms, and not a random alloy. The insulator was melted and quenched between the faces by the learned potential PET-MAD, with every mass set to 25 u, under restraints that keep the channel whole, its back bonds free of anions, the anions apart and the film unpolarised. Then r²SCAN relaxed it for up to about eight steps at one k-point, with the channel's inner planes held, and lined up the two sides by the potentials at their atoms. The insulator's edges are medians over 6 cells of the glass alone, which PET-MAD quenched and r²SCAN relaxed. They are from PBE0 with 1/ε∞ of exact exchange, in one snapshot of PET-MAD's zero-point and 300 K vibrations. The channel's edges are HSE06's at r²SCAN's lattice, with the valence edge raised as spin–orbit coupling raises r²SCAN's. The code is our DFT code, but for the channel's lattice and spin–orbit shift and the glass's ε∞, which are VASP's.", "check_against_measurements": {"summary": "This method failed its check, against internal photoemission from one group on 12 channels and photoemission from seven groups on silicon. Between channels, a change in the insulator's conduction edge over the channel's valence edge was 0.68 eV off (root mean square), where 0.5 was allowed and predicting no change gives 0.70. A change of insulator was 0.69 eV off for electrons, against 0.64, and 0.87 for holes, against 0.92. Without silica, both were about twice as far off as predicting no change. Against internal photoemission, the conduction edges of insulators other than silica lay 0.5 eV too low on silicon, on average, and 0.5 eV too high on germanium. Barriers for holes were 0.7 eV too high on average, and Al₂O₃'s and HfO₂'s on silicon 0.9 to 2.3 eV too high. Nine of the alloy channels weren't compared, SiGe among them. The channel's gap, which the barrier for electrons subtracts, is unchecked, as are the density, the permittivity and the bonds.", "properties": {}}, "caveats": ["The potential feels no long-range field, and it sets where the ions near the interface end up, and so the interface's dipole. Melting eight pairs again in r²SCAN moved their mean barriers by up to 0.7 eV, and the standard errors leave that out.", "A stack has a gap if r²SCAN gives it over 0.3 eV at its one k-point. The others are averaged in, and the mean is unsound if they are the majority.", "By our own rule, a cell is partly crystallised if its cations' strongest Bragg peak is over half a perfect crystal's. Glassy ones have 0.15 to 0.4 of it, and some lie between.", "The hybrid's gaps of these glasses can miss those of real films by about 2 eV either way. Silica's is 9.9 eV against a measured 8.9 (Afanas'ev and Stesmans, 2000)."], "this_stack": {"electron_barrier_ev": 1.445, "hole_barrier_ev": 1.614, "r2scan_gap_at_one_k_point_ev": 0.432}, "mean_of_all_stacks": {"electron_barrier_ev": 1.036, "hole_barrier_ev": 2.025, "percent_with_a_gap": 100.0}, "partly_crystallised": true, "strongest_bragg_peak_of_the_cations": 0.574, "mean_atom_of_the_channel_faces": {"bonds_to_insulator_anions": 1.875, "bonds_to_insulator_cations": 0.062, "bonds_along_the_face": 0.0, "share_with_under_four_bonds": 0.062}, "largest_force_left_ev_angstrom": 0.161, "quench_ps": 13.8, "structure_from_learned_potential": {"lattice_angstrom": [[11.106, 0.0, 0.0], [0.0, 11.106, 0.0], [0.0, 0.0, 31.456]], "sites_fractional": [["Si", 0.0247, 0.0309, 0.453], ["Ge", 0.2407, 0.2394, 0.4372], ["Si", 0.0205, 0.4822, 0.4368], ["Ge", 0.2995, 0.7889, 0.4501], ["Si", 0.4975, 0.0134, 0.437], ["Ge", 0.6989, 0.2134, 0.4494], ["Si", 0.5201, 0.5167, 0.4423], ["Ge", 0.7329, 0.7343, 0.4418], ["Si", 0.1277, 0.3656, 0.3895], ["Ge", 0.3745, 0.1251, 0.3912], ["Si", 0.1258, 0.8808, 0.4063], ["Ge", 0.3838, 0.6323, 0.3987], ["Si", 0.6221, 0.3722, 0.3993], ["Ge", 0.8724, 0.122, 0.4048], ["Si", 0.6225, 0.8808, 0.3965], ["Ge", 0.8884, 0.6218, 0.3998], ["Si", 0.9937, 0.2413, 0.3534], ["Ge", 0.2405, 0.995, 0.3536], ["Si", 0.0085, 0.7551, 0.3568], ["Ge", 0.2527, 0.5061, 0.3532], ["Si", 0.5042, 0.2534, 0.3526], ["Ge", 0.753, 0.002, 0.3545], ["Si", 0.5044, 0.7524, 0.3529], ["Ge", 0.7498, 0.4992, 0.3552], ["Si", 0.1223, 0.125, 0.3089], ["Ge", 0.3778, 0.375, 0.3089], ["Si", 0.1223, 0.625, 0.3089], ["Ge", 0.3778, 0.875, 0.3089], ["Si", 0.6223, 0.125, 0.3089], ["Ge", 0.8778, 0.375, 0.3089], ["Si", 0.6223, 0.625, 0.3089], ["Ge", 0.8778, 0.875, 0.3089], ["Si", 0.0027, 0.0, 0.2648], ["Ge", 0.2472, 0.25, 0.2648], ["Si", 0.0027, 0.5, 0.2648], ["Ge", 0.2472, 0.75, 0.2648], ["Si", 0.5027, 0.0, 0.2648], ["Ge", 0.7472, 0.25, 0.2648], ["Si", 0.5027, 0.5, 0.2648], ["Ge", 0.7472, 0.75, 0.2648], ["Si", 0.1223, 0.375, 0.2207], ["Ge", 0.3778, 0.125, 0.2207], ["Si", 0.1223, 0.875, 0.2207], ["Ge", 0.3778, 0.625, 0.2207], ["Si", 0.6223, 0.375, 0.2207], ["Ge", 0.8778, 0.125, 0.2207], ["Si", 0.6223, 0.875, 0.2207], ["Ge", 0.8778, 0.625, 0.2207], ["Si", 0.0027, 0.25, 0.1765], ["Ge", 0.2472, 0.0, 0.1765], ["Si", 0.0027, 0.75, 0.1765], ["Ge", 0.2472, 0.5, 0.1765], ["Si", 0.5027, 0.25, 0.1765], ["Ge", 0.7472, 0.0, 0.1765], ["Si", 0.5027, 0.75, 0.1765], ["Ge", 0.7472, 0.5, 0.1765], ["Si", 0.1223, 0.125, 0.1324], ["Ge", 0.3778, 0.375, 0.1324], ["Si", 0.1223, 0.625, 0.1324], ["Ge", 0.3778, 0.875, 0.1324], ["Si", 0.6223, 0.125, 0.1324], ["Ge", 0.8778, 0.375, 0.1324], ["Si", 0.6223, 0.625, 0.1324], ["Ge", 0.8778, 0.875, 0.1324], ["Si", 0.0054, 0.0011, 0.0896], ["Ge", 0.2555, 0.2455, 0.0881], ["Si", 0.0025, 0.5023, 0.0878], ["Ge", 0.2485, 0.7532, 0.0871], ["Si", 0.5068, 1.0, 0.0849], ["Ge", 0.7507, 0.2481, 0.0862], ["Si", 0.5082, 0.4985, 0.0881], ["Ge", 0.7445, 0.7536, 0.0877], ["Si", 0.1265, 0.3731, 0.0471], ["Ge", 0.3938, 0.1341, 0.0401], ["Si", 0.1318, 0.8921, 0.0444], ["Ge", 0.395, 0.6379, 0.0457], ["Si", 0.6306, 0.3788, 0.0417], ["Ge", 0.8941, 0.1288, 0.0442], ["Si", 0.63, 0.8774, 0.0385], ["Ge", 0.8828, 0.6371, 0.0451], ["Si", 0.031, 0.24, 0.9996], ["Ge", 0.2357, 0.0418, 0.9972], ["Si", 0.001, 0.7748, 0.0042], ["Ge", 0.2755, 0.4891, 0.0091], ["Si", 0.5029, 0.2757, 0.993], ["Ge", 0.7831, 0.9944, 0.9967], ["Si", 0.5227, 0.7379, 0.9938], ["Ge", 0.7424, 0.5266, 0.9992], ["N", 0.296, 0.7306, 0.5062], ["Zr", 0.4329, 0.5722, 0.8288], ["O", 0.5458, 0.9933, 0.8948], ["O", 0.7328, 0.8946, 0.6655], ["O", 0.0827, 0.0962, 0.5724], ["N", 0.36, 0.4697, 0.6267], ["N", 0.8233, 0.5174, 0.7772], ["Zr", 0.5202, 0.5378, 0.6479], ["N", 0.1255, 0.1415, 0.4644], ["Zr", 0.1897, 0.4104, 0.5916], ["O", 0.7847, 0.0048, 0.5761], ["O", 0.2688, 0.9909, 0.8618], ["O", 0.8051, 0.0496, 0.7434], ["N", 0.2797, 0.3582, 0.5364], ["N", 0.791, 0.5052, 0.945], ["Zr", 0.1459, 0.6388, 0.9174], ["O", 0.7199, 0.792, 0.9124], ["O", 0.6968, 0.4459, 0.6496], ["N", 0.9759, 0.8652, 0.7213], ["O", 0.4504, 0.7868, 0.9533], ["Zr", 0.7031, 0.44, 0.7148], ["N", 0.0328, 0.006, 0.8903], ["O", 0.3025, 0.0137, 0.7576], ["Zr", 0.183, 0.3788, 0.8447], ["O", 0.8138, 0.2861, 0.5823], ["O", 0.2776, 0.0309, 0.659], ["Zr", 0.381, 0.8942, 0.905], ["N", 0.2932, 0.0052, 0.9451], ["O", 0.8057, 0.4948, 0.8648], ["O", 0.9713, 0.9816, 0.4985], ["O", 0.9485, 0.5152, 0.6181], ["O", 0.4957, 0.9622, 0.6412], ["N", 0.3098, 0.2453, 0.7242], ["O", 0.4657, 0.7886, 0.8521], ["O", 0.1733, 0.567, 0.5577], ["Zr", 0.4711, 0.3385, 0.7609], ["O", 0.8491, 0.2205, 0.7998], ["Zr", 0.1192, 0.1238, 0.6438], ["Zr", 0.664, 0.1165, 0.7854], ["N", 0.4973, 0.4276, 0.7044], ["Zr", 0.6892, 0.6094, 0.9056], ["O", 0.1315, 0.5401, 0.4639], ["O", 0.4938, 0.9037, 0.7271], ["O", 0.661, 0.6217, 0.7151], ["Zr", 0.1773, 0.1916, 0.5272], ["Zr", 0.4427, 0.2708, 0.5137], ["O", 0.887, 0.3945, 0.7042], ["O", 0.2375, 0.8023, 0.7976], ["Zr", 0.6336, 0.8723, 0.6003], ["O", 0.9985, 0.9776, 0.631], ["Zr", 0.907, 0.3862, 0.912], ["N", 0.1301, 0.1538, 0.973], ["Zr", 0.7313, 0.3674, 0.8197], ["N", 0.3133, 0.9004, 0.5814], ["Zr", 0.6408, 0.8763, 0.8559], ["N", 0.4428, 0.454, 0.4822], ["Zr", 0.62, 0.7988, 0.7006], ["O", 0.0185, 0.7918, 0.5636], ["O", 0.0975, 0.6005, 0.7253], ["N", 0.9947, 0.7496, 0.8879], ["Zr", 0.3637, 0.3226, 0.6678], ["O", 0.8036, 0.2556, 0.8829], ["O", 0.7284, 0.7011, 0.8414], ["N", 0.7679, 0.0461, 0.9427], ["O", 0.5466, 0.7895, 0.5548], ["O", 0.286, 0.2896, 0.8961], ["O", 0.5234, 0.5281, 0.8905], ["Zr", 0.9411, 0.6253, 0.842], ["O", 0.0652, 0.5018, 0.8137], ["Zr", 0.275, 0.5268, 0.5021], ["Zr", 0.1889, 0.1157, 0.9056], ["O", 0.2692, 0.8097, 0.7055], ["O", 0.2624, 0.5236, 0.9531], ["O", 0.0249, 0.0242, 0.8015], ["Zr", 0.8801, 0.9038, 0.9106], ["O", 0.7722, 0.7476, 0.5962], ["O", 0.0852, 0.693, 0.9737], ["Zr", 0.9972, 0.4805, 0.7531], ["O", 0.2068, 0.2221, 0.8167], ["N", 0.5278, 0.2468, 0.5696], ["Zr", 0.6511, 0.149, 0.905], ["N", 0.7488, 0.2535, 0.5027], ["Zr", 0.9026, 0.646, 0.5792], ["O", 0.3916, 0.3799, 0.9876], ["Zr", 0.4265, 0.9059, 0.5298], ["O", 0.9074, 0.8673, 0.9783], ["Zr", 0.9569, 0.9687, 0.5643], ["O", 0.2351, 0.7071, 0.624], ["O", 0.0623, 0.3048, 0.6364], ["O", 0.049, 0.3318, 0.5481], ["Zr", 0.886, 0.3718, 0.5245], ["O", 0.6175, 0.6319, 0.9764], ["O", 0.3413, 0.4323, 0.8008], ["Zr", 0.8915, 0.9836, 0.6821], ["O", 0.5607, 0.9679, 0.8058], ["Zr", 0.1796, 0.1542, 0.7583], ["O", 0.9509, 0.3219, 0.9682], ["O", 0.9334, 0.3936, 0.4629], ["O", 0.6181, 0.2164, 0.8377], ["Zr", 0.4136, 0.1033, 0.5993], ["N", 0.0478, 0.1136, 0.7063], ["O", 0.0427, 0.5041, 0.8925], ["O", 0.7259, 0.8115, 0.7613], ["Zr", 0.8909, 0.8935, 0.7775], ["O", 0.8434, 0.1833, 0.6691], ["N", 0.5161, 0.7247, 0.651], ["Zr", 0.3469, 0.829, 0.6475], ["O", 0.2374, 0.7719, 0.8902], ["N", 0.0009, 0.7613, 0.8021], ["N", 0.7972, 0.9848, 0.8503], ["Zr", 0.9032, 0.2157, 0.7315], ["Zr", 0.6793, 0.6388, 0.7823], ["N", 0.6795, 0.3005, 0.7561], ["O", 0.8487, 0.545, 0.5328], ["O", 0.2907, 0.5203, 0.8737], ["Zr", 0.4145, 0.0646, 0.7055], ["Zr", 0.4076, 0.8668, 0.7866], ["O", 0.0494, 0.3077, 0.7578], ["Zr", 0.2022, 0.7554, 0.5657], ["O", 0.5121, 0.1518, 0.7526], ["N", 0.5801, 0.4805, 0.8044], ["N", 0.5405, 0.2637, 0.9405], ["Zr", 0.3932, 0.4139, 0.9202], ["O", 0.267, 0.2318, 0.6153], ["O", 0.6241, 0.6173, 0.4527], ["N", 0.5632, 0.1246, 0.4677], ["O", 0.4753, 0.187, 0.6584], ["Zr", 0.9394, 0.1255, 0.8484], ["Zr", 0.1173, 0.8675, 0.8487], ["O", 0.4849, 0.6948, 0.7794], ["O", 0.5579, 0.0147, 0.5639], ["N", 0.4092, 0.91, 0.4621], ["Zr", 0.6873, 0.1684, 0.5565], ["Zr", 0.8807, 0.3512, 0.6371], ["O", 0.0449, 0.2644, 0.8772], ["Zr", 0.1286, 0.7691, 0.7413], ["N", 0.3436, 0.1123, 0.5324]]}, "structure_after_r2scan": {"lattice_angstrom": [[11.106, 0.0, 0.0], [0.0, 11.106, 0.0], [0.0, 0.0, 31.456]], "sites_fractional": [["Si", 0.0197, 0.0246, 0.4534], ["Ge", 0.2391, 0.2412, 0.4423], ["Si", 0.0184, 0.4712, 0.4383], ["Ge", 0.2943, 0.7814, 0.452], ["Si", 0.4871, 0.0106, 0.4391], ["Ge", 0.692, 0.2054, 0.4507], ["Si", 0.5139, 0.5094, 0.4454], ["Ge", 0.7176, 0.7152, 0.4286], ["Si", 0.1269, 0.3584, 0.3909], ["Ge", 0.3675, 0.1277, 0.393], ["Si", 0.1237, 0.8765, 0.4051], ["Ge", 0.3774, 0.6251, 0.399], ["Si", 0.617, 0.3676, 0.3997], ["Ge", 0.8692, 0.1198, 0.404], ["Si", 0.614, 0.8822, 0.3957], ["Ge", 0.8927, 0.6138, 0.3992], ["Si", 0.993, 0.2404, 0.3536], ["Ge", 0.2404, 0.9944, 0.3541], ["Si", 0.0063, 0.7536, 0.3561], ["Ge", 0.2476, 0.5, 0.3533], ["Si", 0.4999, 0.2496, 0.3527], ["Ge", 0.7502, 0.9996, 0.354], ["Si", 0.4988, 0.7473, 0.3534], ["Ge", 0.7448, 0.4945, 0.3555], ["Si", 0.1223, 0.125, 0.3089], ["Ge", 0.3778, 0.375, 0.3089], ["Si", 0.1223, 0.625, 0.3089], ["Ge", 0.3778, 0.875, 0.3089], ["Si", 0.6223, 0.125, 0.3089], ["Ge", 0.8778, 0.375, 0.3089], ["Si", 0.6223, 0.625, 0.3089], ["Ge", 0.8778, 0.875, 0.3089], ["Si", 0.0027, 0.0, 0.2648], ["Ge", 0.2472, 0.25, 0.2648], ["Si", 0.0027, 0.5, 0.2648], ["Ge", 0.2472, 0.75, 0.2648], ["Si", 0.5027, 0.0, 0.2648], ["Ge", 0.7472, 0.25, 0.2648], ["Si", 0.5027, 0.5, 0.2648], ["Ge", 0.7472, 0.75, 0.2648], ["Si", 0.1223, 0.375, 0.2207], ["Ge", 0.3778, 0.125, 0.2207], ["Si", 0.1223, 0.875, 0.2207], ["Ge", 0.3778, 0.625, 0.2207], ["Si", 0.6223, 0.375, 0.2207], ["Ge", 0.8778, 0.125, 0.2207], ["Si", 0.6223, 0.875, 0.2207], ["Ge", 0.8778, 0.625, 0.2207], ["Si", 0.0027, 0.25, 0.1765], ["Ge", 0.2472, 0.0, 0.1765], ["Si", 0.0027, 0.75, 0.1765], ["Ge", 0.2472, 0.5, 0.1765], ["Si", 0.5027, 0.25, 0.1765], ["Ge", 0.7472, 0.0, 0.1765], ["Si", 0.5027, 0.75, 0.1765], ["Ge", 0.7472, 0.5, 0.1765], ["Si", 0.1223, 0.125, 0.1324], ["Ge", 0.3778, 0.375, 0.1324], ["Si", 0.1223, 0.625, 0.1324], ["Ge", 0.3778, 0.875, 0.1324], ["Si", 0.6223, 0.125, 0.1324], ["Ge", 0.8778, 0.375, 0.1324], ["Si", 0.6223, 0.625, 0.1324], ["Ge", 0.8778, 0.875, 0.1324], ["Si", 0.0022, 0.002, 0.0898], ["Ge", 0.2531, 0.2468, 0.0883], ["Si", 1.0, 0.5023, 0.0883], ["Ge", 0.2458, 0.7541, 0.0877], ["Si", 0.5036, 0.0004, 0.0853], ["Ge", 0.7483, 0.2489, 0.0867], ["Si", 0.5041, 0.4997, 0.0882], ["Ge", 0.7431, 0.7525, 0.0881], ["Si", 0.1186, 0.3696, 0.047], ["Ge", 0.385, 0.1294, 0.0398], ["Si", 0.1248, 0.8886, 0.0446], ["Ge", 0.3854, 0.6346, 0.0452], ["Si", 0.623, 0.3754, 0.042], ["Ge", 0.886, 0.1257, 0.0438], ["Si", 0.6228, 0.8732, 0.0393], ["Ge", 0.8763, 0.6316, 0.0447], ["Si", 0.0223, 0.2362, 0.9997], ["Ge", 0.2251, 0.0362, 0.9975], ["Si", 0.9917, 0.7718, 0.005], ["Ge", 0.2661, 0.4844, 0.0099], ["Si", 0.4921, 0.2726, 0.9938], ["Ge", 0.7728, 0.988, 0.9977], ["Si", 0.5139, 0.734, 0.9947], ["Ge", 0.7321, 0.5223, 0.9998], ["N", 0.2888, 0.7203, 0.5071], ["Zr", 0.4132, 0.5634, 0.8292], ["O", 0.5285, 0.9827, 0.8948], ["O", 0.719, 0.881, 0.6648], ["O", 0.0744, 0.0857, 0.5718], ["N", 0.347, 0.4608, 0.6284], ["N", 0.8014, 0.5031, 0.7771], ["Zr", 0.5071, 0.5279, 0.6501], ["N", 0.1212, 0.132, 0.4644], ["Zr", 0.1796, 0.4009, 0.594], ["O", 0.7749, 0.9895, 0.5748], ["O", 0.2513, 0.9824, 0.8625], ["O", 0.7866, 0.0372, 0.7434], ["N", 0.2742, 0.3512, 0.5402], ["N", 0.7755, 0.4963, 0.9454], ["Zr", 0.1295, 0.6307, 0.9172], ["O", 0.7035, 0.7817, 0.9122], ["O", 0.6826, 0.4297, 0.6504], ["N", 0.9604, 0.8547, 0.7212], ["O", 0.4403, 0.7818, 0.9544], ["Zr", 0.6855, 0.426, 0.7163], ["N", 0.0146, 0.9984, 0.891], ["O", 0.2862, 0.0019, 0.7574], ["Zr", 0.1653, 0.3688, 0.8442], ["O", 0.803, 0.2685, 0.5817], ["O", 0.2622, 0.0167, 0.6601], ["Zr", 0.3645, 0.8832, 0.905], ["N", 0.2784, 0.9956, 0.9452], ["O", 0.7871, 0.4825, 0.8657], ["O", 0.9616, 0.973, 0.4973], ["O", 0.9302, 0.4976, 0.616], ["O", 0.4814, 0.9516, 0.6429], ["N", 0.2938, 0.235, 0.7244], ["O", 0.4513, 0.7743, 0.8533], ["O", 0.1634, 0.5572, 0.559], ["Zr", 0.4514, 0.3257, 0.7623], ["O", 0.8292, 0.2079, 0.7997], ["Zr", 0.106, 0.1147, 0.6436], ["Zr", 0.6459, 0.105, 0.7862], ["N", 0.4817, 0.4148, 0.7057], ["Zr", 0.6713, 0.5989, 0.9059], ["O", 0.1238, 0.5366, 0.4654], ["O", 0.4799, 0.8928, 0.7272], ["O", 0.6391, 0.608, 0.7151], ["Zr", 0.1691, 0.1843, 0.5275], ["Zr", 0.4322, 0.265, 0.5166], ["O", 0.8686, 0.3786, 0.7049], ["O", 0.2201, 0.7924, 0.7984], ["Zr", 0.6196, 0.854, 0.6012], ["O", 0.9836, 0.9693, 0.6306], ["Zr", 0.8913, 0.3761, 0.912], ["N", 0.1208, 0.1484, 0.9737], ["Zr", 0.7126, 0.3555, 0.8206], ["N", 0.3005, 0.8897, 0.582], ["Zr", 0.623, 0.8649, 0.8562], ["N", 0.4412, 0.4504, 0.4863], ["Zr", 0.6056, 0.7878, 0.7008], ["O", 0.006, 0.7823, 0.5639], ["O", 0.0756, 0.5898, 0.7258], ["N", 0.9785, 0.7417, 0.8874], ["Zr", 0.3517, 0.3113, 0.6686], ["O", 0.7874, 0.2438, 0.8837], ["O", 0.7175, 0.689, 0.8411], ["N", 0.7521, 0.0362, 0.9436], ["O", 0.5322, 0.7715, 0.5556], ["O", 0.2668, 0.281, 0.8964], ["O", 0.5047, 0.5195, 0.8924], ["Zr", 0.9212, 0.6166, 0.8421], ["O", 0.0435, 0.4898, 0.8138], ["Zr", 0.2667, 0.5149, 0.5042], ["Zr", 0.173, 0.1064, 0.9059], ["O", 0.2588, 0.7938, 0.7083], ["O", 0.2461, 0.5157, 0.954], ["O", 0.0065, 0.0106, 0.803], ["Zr", 0.864, 0.8939, 0.9113], ["O", 0.7572, 0.7301, 0.5967], ["O", 0.0739, 0.6908, 0.9737], ["Zr", 0.9777, 0.4675, 0.7533], ["O", 0.1928, 0.2128, 0.8163], ["N", 0.5232, 0.2312, 0.5705], ["Zr", 0.6336, 0.1371, 0.9055], ["N", 0.7475, 0.2425, 0.5025], ["Zr", 0.8905, 0.6341, 0.5791], ["O", 0.3824, 0.3773, 0.9884], ["Zr", 0.4152, 0.8898, 0.5314], ["O", 0.8951, 0.8622, 0.9794], ["Zr", 0.9481, 0.9586, 0.5639], ["O", 0.2158, 0.7003, 0.6258], ["O", 0.0457, 0.293, 0.6361], ["O", 0.0416, 0.3226, 0.5472], ["Zr", 0.8784, 0.3635, 0.5256], ["O", 0.6085, 0.628, 0.9779], ["O", 0.3221, 0.4244, 0.8009], ["Zr", 0.8747, 0.9734, 0.6809], ["O", 0.5428, 0.9545, 0.8058], ["Zr", 0.1654, 0.1429, 0.7583], ["O", 0.9399, 0.3158, 0.9684], ["O", 0.9275, 0.3863, 0.4638], ["O", 0.6001, 0.2033, 0.8391], ["Zr", 0.4054, 0.0913, 0.5998], ["N", 0.0322, 0.1024, 0.7067], ["O", 0.022, 0.4987, 0.893], ["O", 0.7098, 0.7974, 0.7612], ["Zr", 0.8743, 0.8819, 0.7765], ["O", 0.8278, 0.1669, 0.6693], ["N", 0.502, 0.7162, 0.6506], ["Zr", 0.3303, 0.8188, 0.6492], ["O", 0.2204, 0.7635, 0.8905], ["N", 0.984, 0.7512, 0.802], ["N", 0.7773, 0.9775, 0.8514], ["Zr", 0.8886, 0.2014, 0.7317], ["Zr", 0.6591, 0.6268, 0.7826], ["N", 0.6562, 0.2884, 0.7577], ["O", 0.8395, 0.5378, 0.5312], ["O", 0.271, 0.5114, 0.8743], ["Zr", 0.4018, 0.0526, 0.705], ["Zr", 0.389, 0.8565, 0.7854], ["O", 0.0312, 0.295, 0.759], ["Zr", 0.1897, 0.7447, 0.5668], ["O", 0.4927, 0.1389, 0.7536], ["N", 0.5609, 0.4698, 0.8063], ["N", 0.5253, 0.2541, 0.9413], ["Zr", 0.3745, 0.4054, 0.9206], ["O", 0.2546, 0.2218, 0.617], ["O", 0.6172, 0.6153, 0.4541], ["N", 0.5596, 0.1161, 0.4703], ["O", 0.4627, 0.1756, 0.6591], ["Zr", 0.9201, 0.1163, 0.849], ["Zr", 0.0989, 0.8599, 0.8486], ["O", 0.4657, 0.6833, 0.7797], ["O", 0.5464, 0.9974, 0.5648], ["N", 0.4015, 0.9036, 0.4629], ["Zr", 0.6783, 0.1494, 0.5546], ["Zr", 0.8602, 0.3373, 0.6373], ["O", 0.0269, 0.2573, 0.8764], ["Zr", 0.1116, 0.7568, 0.7419], ["N", 0.3344, 0.1047, 0.5348]]}, "definitions": "The barrier for holes is the channel's valence edge less the insulator's, and that for electrons is the insulator's conduction edge less the channel's. By our own rule, the glass's valence edge passes over one filled level for every 20 anions, which in oxides usually puts it 0.2 to 0.7 eV under the highest, and with nitrogen can put it further. Its conduction edge passes over up to as many empty levels that are spread over fewer than ten atoms.", "run_times": ["r²SCAN and HSE06 on the channel's crystal in our DFT code (8 atoms): 40 s on 16 vCPUs (AMD EPYC).", "melt, quench and vibrations of the glass with PET-MAD, 6 runs (104 atoms): 971 to 1,063 s each on 4 vCPUs (Intel Xeon).", "r²SCAN relaxation of the glass in our DFT code, 6 runs (104 atoms): 170 to 737 s each on 16 vCPUs (AMD EPYC, Intel Xeon).", "levels of the glass in our DFT code, once with HSE06 and twice with dielectric-dependent PBE0, 6 runs (104 atoms): 196 to 288 s each on 16 vCPUs (AMD EPYC).", "melt and quench of the insulator on the channel with PET-MAD, 10 runs (225 atoms): 432 to 1,159 s each on 16 vCPUs (AMD EPYC, Intel Xeon).", "r²SCAN relaxation of the stack in our DFT code, 10 runs (225 atoms): 175 to 438 s each on 16 vCPUs (AMD EPYC, Intel Xeon)."]}